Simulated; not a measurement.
{"material": "amorphous SiO₂/largely crystalline HfO₂ with an oxide layer of 50% In and 50% Mo", "family": "dipole layers between amorphous silica and largely crystalline hafnia", "design": {"dopant": "Mo", "codopant": "In", "share": 50}, "added_cations_1e14_per_cm2": {"In": 3.63, "Mo": 3.63}, "method": "Learned potentials made this structure. NEP89 quenched the two films, and PET-MAD relaxed them, and then, with every mass set to 25 u, melted the middle of the stack at 5000 K, held it at 3200 K for 4.5 ps, cooled it to 1400 K in 9 ps and then to 100 K, and relaxed it. r²SCAN at 500 eV (PAW, Γ point, dipole correction) then relaxed it for up to 12 steps, towards 0.12 eV/Å. Atoms tagged 0 stayed where the potentials put them, and those tagged 2 moved as one body. The undoped stacks' and crystalline oxides' values were calculated beforehand in the DFT code, with the same PAW files. A threshold shift is the vacuum step of a blank, which is the same stack with a layer of HfO₂, less this stack's.", "check_against_measurements": "This method missed its check: for six elements, differences between mean shifts were 0.32 V off, where 0.25 was allowed and predicting no change gives 0.44. That supports a large change's direction, and not its size. The other quantities are unchecked. No measured shift was compared for In. No measured shift was compared for Mo.", "limits": "There is no silicon channel, gate metal or fixed charge, and the layer was put at the interface by hand. The potentials have no explicit long-range electrostatics. PET-MAD's energies favour large dipoles more than r²SCAN's do, so it probably exaggerates differences between layers. The slab's free faces can set its gap. The melt's height is fixed by an assumed volume for each oxide, which the added thickness mostly repeats.", "note": "This is one small glass. Its step scatters from glass to glass by 0.6 to 1.2 V, depending on the layer, so only the mean of many is a prediction. A state's shares are as the DFT code divides it among the atoms, and another division would give other shares.", "zero_of_the_shifts": "The blank only adds HfO₂ to HfO₂, which should shift nothing, yet its vacuum step lies 0.26 ± 0.05 V from that of the stack with no layer, for an unknown cause. So the zero of these shifts is unsure by about that much, and those from the blank were mostly more negative than the measured ones. This layer's mean shift is negative from the blank and positive from the stack with no layer, so the calculation doesn't show which way it moves a threshold.", "threshold_shift_of_all_cells_V": {"mean": -0.236, "standard_error": 0.079, "cells": 126, "mean_from_the_stack_with_no_layer": 0.022}, "r2SCAN": {"vacuum_step_hafnia_less_silica_eV": 0.265, "slab_gap_eV": 2.0, "highest_filled_state_shares": {"O": 0.95, "Si": 0.0, "Hf": 0.05, "Mo": 0.0, "In": 0.0}, "lowest_empty_state_shares": {"O": 0.41, "Si": 0.01, "Hf": 0.02, "Mo": 0.56, "In": 0.01}, "threshold_shift_V": -0.812, "largest_force_left_eV_per_angstrom": 0.109, "dopants": {"In": {"effective_coordination_number": 4.21, "oxygen_bond_angstrom": 2.087, "share_of_its_oxygens_on_Si": 0.53, "share_of_its_oxygens_on_Hf": 0.47}, "Mo": {"effective_coordination_number": 4.07, "oxygen_bond_angstrom": 1.786, "share_of_its_oxygens_on_Si": 0.12, "share_of_its_oxygens_on_Hf": 0.65}}, "Si_O_Si_bridges": 42, "oxygens_on_one_Si": 11, "O_O_bonds": 0}, "structure_from_the_learned_potentials": {"cell_angstrom": [10.5, 10.5, 30.0], "elements": "O O Si Si O O O O O Si O O O Si Si Si O O Si O Si O O Si O Si O Si O O O O O O O Si Si O Si O Si Si Si O O O Si Si O Si O O O O Si O O Si O O O O O O Si O O O O O Si O Hf O O O O Hf Hf Hf O O O O O Hf O Hf O Hf O O O O Hf Hf O O Hf O O O Hf Hf Hf O O O O Hf O O Hf O O Hf Hf O O O O O O O O Hf O Hf O O O O Hf O O O Hf Hf O Hf O O Hf O O O Mo O O In Mo O O O Mo O O O In In In O O Mo O O O O O O", "tags": "01011100010100111110101100111011011000000010000101000001101110110101001122121222111121212111222212121112122211222112112212211112111212212221121211111111111111111111111111", "positions_angstrom": [[4.548, 9.423, 6.293], [9.776, 3.449, 9.509], [1.286, 8.733, 8.902], [0.573, 2.195, 9.963], [0.444, 3.175, 13.205], [3.87, 1.709, 10.966], [8.358, 1.677, 8.463], [8.595, 7.397, 7.756], [8.01, 4.345, 7.568], [4.712, 5.628, 10.113], [7.079, 8.586, 5.803], [10.421, 1.217, 10.997], [4.397, 6.359, 8.68], [4.321, 5.8, 7.183], [2.82, 6.543, 12.468], [4.283, 1.831, 12.524], [8.776, 8.387, 10.019], [8.008, 4.358, 11.567], [9.286, 4.688, 10.663], [0.946, 1.65, 8.445], [9.398, 7.235, 9.098], [2.76, 8.645, 8.214], [6.002, 1.562, 9.698], [2.76, 1.855, 14.966], [8.089, 6.135, 5.577], [7.242, 4.876, 6.224], [7.339, 9.441, 11.804], [4.575, 2.398, 9.688], [5.314, 0.567, 12.923], [6.336, 0.711, 5.321], [3.64, 6.295, 11.098], [2.325, 5.001, 12.808], [6.229, 2.314, 7.36], [1.521, 7.418, 12.106], [1.29, 1.233, 15.28], [0.662, 1.818, 6.834], [0.393, 9.435, 6.227], [3.767, 2.085, 8.295], [6.037, 2.273, 5.763], [2.039, 2.406, 6.258], [8.977, 3.139, 8.032], [6.831, 1.205, 8.361], [0.982, 8.918, 11.916], [0.237, 0.528, 5.928], [6.647, 10.227, 7.74], [4.456, 2.57, 5.622], [3.451, 2.866, 6.877], [8.545, 8.334, 11.595], [1.895, 8.942, 5.785], [1.17, 4.082, 12.126], [9.952, 2.892, 6.749], [6.951, 3.549, 5.251], [3.434, 4.455, 7.16], [9.718, 8.455, 5.634], [8.378, 7.651, 6.169], [4.673, 4.005, 9.875], [1.59, 3.229, 10.723], [3.227, 8.516, 6.64], [9.876, 8.882, 12.285], [0.072, 5.104, 11.486], [1.557, 9.962, 12.947], [3.613, 6.975, 6.313], [2.931, 3.45, 15.254], [6.148, 5.978, 10.751], [6.135, 9.835, 6.242], [8.918, 5.806, 9.612], [0.512, 7.299, 9.078], [7.35, 1.852, 19.182], [0.296, 9.447, 7.84], [5.799, 5.492, 6.617], [7.06, 5.648, 12.066], [1.33, 9.368, 10.369], [1.411, 0.102, 23.219], [5.246, 8.856, 22.74], [9.13, 7.397, 20.611], [0.043, 0.105, 24.692], [1.224, 3.999, 20.987], [9.248, 1.851, 24.319], [1.41, 7.102, 23.218], [9.248, 8.85, 24.322], [4.916, 0.383, 19.141], [6.781, 0.259, 21.144], [8.755, 2.51, 16.527], [9.805, 1.576, 18.939], [5.291, 7.105, 24.698], [7.279, 8.835, 16.714], [8.103, 0.101, 24.748], [10.125, 5.313, 20.694], [2.523, 1.852, 22.936], [5.584, 5.262, 20.473], [4.835, 3.527, 19.395], [7.221, 8.671, 18.638], [0.044, 7.104, 24.693], [8.103, 3.602, 24.746], [3.995, 8.85, 24.323], [6.66, 7.102, 23.224], [7.144, 5.167, 18.946], [10.496, 5.357, 22.735], [3.616, 7.771, 15.65], [7.771, 1.852, 22.936], [4.873, 6.142, 18.463], [6.916, 0.396, 16.961], [2.331, 4.926, 16.483], [1.41, 3.602, 23.218], [5.452, 1.838, 20.428], [8.102, 7.101, 24.749], [5.291, 0.104, 24.697], [7.772, 5.353, 22.935], [9.384, 10.267, 16.958], [2.712, 7.116, 19.363], [7.774, 8.851, 22.936], [5.292, 3.604, 24.698], [3.995, 5.351, 24.324], [1.256, 7.011, 20.94], [5.07, 3.148, 12.9], [3.996, 1.85, 24.325], [2.898, 10.361, 19.69], [6.464, 7.049, 21.08], [10.496, 8.856, 22.736], [5.245, 5.356, 22.741], [2.533, 6.793, 17.369], [0.043, 3.603, 24.691], [2.85, 3.602, 24.746], [4.056, 5.73, 15.753], [1.314, 8.844, 18.932], [8.718, 1.725, 20.679], [8.384, 5.038, 16.668], [6.66, 0.101, 23.225], [2.113, 3.858, 18.064], [6.479, 3.55, 21.198], [5.856, 4.013, 16.495], [2.851, 0.101, 24.747], [0.165, 8.824, 20.592], [10.496, 1.856, 22.733], [2.524, 8.852, 22.932], [6.629, 6.863, 16.429], [9.247, 5.352, 24.32], [6.659, 3.602, 23.224], [5.244, 1.857, 22.74], [2.822, 3.595, 19.837], [3.356, 1.759, 20.508], [2.85, 7.101, 24.746], [7.494, 8.736, 20.534], [2.523, 5.352, 22.934], [3.613, 7.235, 13.678], [8.099, 6.92, 12.181], [8.499, 1.298, 17.646], [2.043, 8.819, 15.677], [7.187, 9.404, 14.599], [4.726, 0.369, 17.133], [7.017, 10.488, 13.248], [4.134, 1.192, 15.435], [9.115, 10.102, 20.539], [2.575, 0.481, 17.84], [9.735, 6.028, 16.948], [10.341, 5.748, 18.626], [9.101, 3.676, 20.754], [2.866, 1.738, 13.307], [5.008, 4.376, 14.494], [1.006, 10.146, 16.768], [0.562, 1.187, 13.06], [9.15, 7.668, 16.622], [1.412, 10.397, 21.099], [6.199, 5.471, 17.458], [3.507, 5.478, 20.394], [6.361, 5.503, 13.465], [8.268, 1.132, 13.37], [5.114, 8.912, 16.402], [3.799, 8.576, 19.874], [0.506, 5.486, 15.789]]}, "structure_after_r2SCAN": {"cell_angstrom": [10.5, 10.5, 30.0], "elements": "O O Si Si O O O O O Si O O O Si Si Si O O Si O Si O O Si O Si O Si O O O O O O O Si Si O Si O Si Si Si O O O Si Si O Si O O O O Si O O Si O O O O O O Si O O O O O Si O Hf O O O O Hf Hf Hf O O O O O Hf O Hf O Hf O O O O Hf Hf O O Hf O O O Hf Hf Hf O O O O Hf O O Hf O O Hf Hf O O O O O O O O Hf O Hf O O O O Hf O O O Hf Hf O Hf O O Hf O O O Mo O O In Mo O O O Mo O O O In In In O O Mo O O O O O O", "tags": "01011100010100111110101100111011011000000010000101000001101110110101001122121222111121212111222212121112122211222112112212211112111212212221121211111111111111111111111111", "positions_angstrom": [[4.548, 9.423, 6.293], [9.78, 3.426, 9.504], [1.286, 8.733, 8.902], [0.564, 2.17, 9.971], [0.452, 3.099, 13.211], [3.858, 1.682, 10.963], [8.358, 1.677, 8.463], [8.595, 7.397, 7.756], [8.01, 4.345, 7.568], [4.729, 5.61, 10.106], [7.079, 8.586, 5.803], [10.394, 1.194, 10.993], [4.397, 6.359, 8.68], [4.321, 5.8, 7.183], [2.819, 6.485, 12.468], [4.261, 1.724, 12.534], [8.761, 8.345, 10.041], [7.979, 4.295, 11.512], [9.283, 4.654, 10.661], [0.946, 1.65, 8.445], [9.398, 7.218, 9.102], [2.76, 8.645, 8.214], [5.996, 1.551, 9.691], [2.719, 1.607, 14.98], [8.089, 6.135, 5.577], [7.242, 4.876, 6.224], [7.323, 9.312, 11.876], [4.568, 2.382, 9.699], [5.266, 0.433, 12.887], [6.336, 0.711, 5.321], [3.658, 6.227, 11.109], [2.319, 4.944, 12.808], [6.229, 2.314, 7.36], [1.528, 7.348, 12.037], [1.206, 1.032, 15.23], [0.662, 1.818, 6.834], [0.393, 9.435, 6.227], [3.767, 2.085, 8.295], [6.037, 2.273, 5.763], [2.039, 2.406, 6.258], [8.977, 3.139, 8.032], [6.831, 1.205, 8.361], [0.998, 8.853, 11.91], [0.237, 0.528, 5.928], [6.647, 10.227, 7.74], [4.456, 2.57, 5.622], [3.451, 2.866, 6.877], [8.553, 8.256, 11.623], [1.895, 8.942, 5.785], [1.164, 4.022, 12.142], [9.952, 2.892, 6.749], [6.951, 3.549, 5.251], [3.434, 4.455, 7.16], [9.718, 8.455, 5.634], [8.378, 7.651, 6.169], [4.698, 3.988, 9.866], [1.587, 3.195, 10.723], [3.227, 8.516, 6.64], [9.891, 8.808, 12.29], [0.053, 5.038, 11.512], [1.574, 9.901, 12.929], [3.613, 6.975, 6.313], [2.954, 3.17, 15.35], [6.178, 5.974, 10.706], [6.135, 9.835, 6.242], [8.956, 5.772, 9.595], [0.512, 7.299, 9.078], [7.119, 1.549, 19.248], [0.296, 9.447, 7.84], [5.799, 5.492, 6.617], [7.05, 5.588, 12.04], [1.327, 9.356, 10.367], [1.141, -0.223, 23.267], [4.976, 8.531, 22.788], [8.867, 7.092, 20.666], [-0.228, -0.22, 24.74], [0.998, 3.728, 20.995], [8.978, 1.526, 24.367], [1.14, 6.777, 23.266], [8.978, 8.525, 24.37], [4.667, 0.046, 19.201], [6.496, -0.071, 21.194], [8.543, 2.292, 16.656], [9.584, 1.294, 19.039], [5.021, 6.78, 24.746], [7.2, 8.596, 16.778], [7.833, -0.224, 24.795], [9.883, 5.027, 20.753], [2.253, 1.527, 22.983], [5.394, 4.938, 20.48], [4.613, 3.2, 19.435], [7.08, 8.407, 18.68], [-0.227, 6.78, 24.74], [7.832, 3.277, 24.794], [3.725, 8.525, 24.371], [6.389, 6.777, 23.272], [7.068, 4.829, 19.077], [10.225, 5.032, 22.783], [3.475, 7.555, 15.68], [7.501, 1.527, 22.984], [4.852, 5.79, 18.431], [6.734, 0.136, 17.036], [2.257, 4.659, 16.516], [1.14, 3.277, 23.266], [5.18, 1.516, 20.493], [7.832, 6.776, 24.797], [5.021, -0.221, 24.744], [7.502, 5.028, 22.983], [9.194, 10.024, 16.981], [2.379, 6.837, 19.429], [7.503, 8.526, 22.984], [5.021, 3.279, 24.746], [3.725, 5.026, 24.372], [0.994, 6.718, 21.036], [5.093, 3.003, 12.94], [3.726, 1.526, 24.373], [2.628, 10.052, 19.711], [6.208, 6.734, 21.112], [10.226, 8.531, 22.783], [4.975, 5.032, 22.789], [2.459, 6.504, 17.417], [-0.228, 3.278, 24.738], [2.58, 3.278, 24.794], [3.876, 5.54, 15.636], [1.046, 8.53, 18.987], [8.456, 1.439, 20.774], [8.372, 4.833, 16.846], [6.39, -0.224, 23.272], [1.936, 3.556, 18.063], [6.249, 3.208, 21.24], [5.832, 3.822, 16.451], [2.581, -0.224, 24.795], [-0.11, 8.533, 20.654], [10.225, 1.532, 22.781], [2.254, 8.527, 22.98], [6.61, 6.622, 16.488], [8.977, 5.027, 24.368], [6.389, 3.277, 23.272], [4.974, 1.532, 22.788], [2.592, 3.317, 19.858], [3.088, 1.459, 20.525], [2.58, 6.776, 24.793], [7.229, 8.436, 20.603], [2.253, 5.027, 22.982], [3.586, 7.208, 13.662], [8.14, 6.819, 12.178], [8.301, 1.045, 17.744], [1.826, 8.507, 15.7], [7.093, 9.282, 14.656], [4.56, 0.058, 17.198], [6.951, 10.361, 13.306], [4.012, 0.795, 15.44], [8.852, 9.812, 20.63], [2.354, 0.159, 17.84], [9.733, 5.835, 17.03], [10.358, 5.594, 18.713], [8.889, 3.373, 20.821], [2.851, 1.624, 13.312], [5.003, 4.268, 14.502], [0.8, 9.902, 16.711], [0.513, 1.101, 13.078], [9.112, 7.454, 16.688], [1.17, 10.071, 21.142], [6.242, 5.197, 17.517], [3.306, 5.206, 20.34], [6.304, 5.422, 13.406], [8.22, 0.991, 13.425], [4.994, 8.622, 16.454], [3.51, 8.26, 19.923], [0.446, 5.25, 15.827]]}, "run_times": ["melt and quench of 2 cells with the learned potential PET-MAD, 64 runs (170 atoms): 1,964 to 9,350 s each on 4 vCPUs (AMD EPYC, Intel Xeon).", "r²SCAN relaxation, 128 runs (170 atoms): 116 to 1,309 s each on 16 vCPUs (AMD EPYC, Intel Xeon).", "HSE06 single point, 4 runs (170 atoms): 805 to 995 s each on 16 vCPUs (Intel Xeon)."]}